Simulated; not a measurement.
{"formula": "FrTl3Cl4", "space_group": "Cmmm", "property": "electric field gradients and quadrupole couplings", "method": {"name": "r²SCAN+rVV10", "program": "dft", "known_error": "In our tests on 74 crystals, 83 quadrupole couplings of various elements lay typically 10% from the measured ones, and within 25% four times in five, though small ones can be far off."}, "notes": ["The gradients are for atoms at rest. Vzz is the tensor's principal value of largest size. A coupling is the size of eQVzz/h, for the isotope's tabulated quadrupole moment Q (Stone, IAEA, INDC(NDS)-0833, 2021). A site's number counts its element's sites in the structure's order.", "Spin–orbit coupling is left out, which can move the gradients at and beside Tl. In our tests it moved some heavy elements' by next to nothing, and Bi's in Bi₂Se₃ by over half.", "The remaining notes are on the crystal's structure and ground state.", "Nearly all the compounds of Fr from which the hull is built are copies of like elements' compounds, so a missing competing phase is likelier than usual.", "Without spin–orbit coupling, the gap in r²SCAN+rVV10 of a halide of Tl or Pb is typically about 10% too narrow.", "With spin–orbit coupling a gap in r²SCAN+rVV10 is usually too narrow, so it needn't be nearer the real one than the gap without."], "caution": "Some of these results are doubtful; see the notes after them.", "structure": {"cell": {"a": 9.257, "b": 13.084, "c": 4.625}, "sites": [["Fr", "2a", 0, 0, 0], ["Tl", "2b", 0.5, 0, 0], ["Tl", "4f", 0.25, 0.25, 0.5], ["Cl", "4h", 0.2694, 0, 0.5], ["Cl", "4i", 0, 0.259, 0]], "relaxed_in": "r²SCAN+rVV10", "starting_structure": "a guess, made by putting other elements into another crystal's structure, with its cell estimated from like compounds, by learned potentials and a fit to DFT's volumes"}, "values": {"sites": {"Fr": {"Vzz_1e21_V_per_m2": 7.11, "asymmetry": 0.76}, "Tl1": {"Vzz_1e21_V_per_m2": -2.25, "asymmetry": 0.39}, "Tl2": {"Vzz_1e21_V_per_m2": -2.28, "asymmetry": 0.86}, "Cl1": {"Vzz_1e21_V_per_m2": 2.5, "asymmetry": 0.12, "Vzz_axis": "along b (towards a neighbouring Tl)", "isotope": "35Cl", "quadrupole_coupling_size_MHz": 4.95, "highest_NQR_line_MHz": 2.48}, "Cl2": {"Vzz_1e21_V_per_m2": -2.47, "asymmetry": 0.04, "Vzz_axis": "along b (along its bonds to Fr and Tl)", "isotope": "35Cl", "quadrupole_coupling_size_MHz": 4.89, "highest_NQR_line_MHz": 2.44}}}, "ground_state": {"method": "r²SCAN+rVV10", "program": "dft", "energy_above_hull_meV_per_atom": 60, "magnetic_order": "none"}, "notes_on_the_results": {"notes": ["By Löwdin's projections, Cl1's p orbital along the axis of Vzz holds 1.82 electrons, and the two across it 1.87 each on average; Cl2's p orbital along the axis of Vzz holds 1.87 electrons, and the two across it 1.82 each on average. These counts move charge from anions to cations, so they compare only between sites with like neighbours, and to about 0.03 electron. In our tests an imbalance of under 0.2 electron followed the gradient poorly.", "We haven't compared a gradient at Fr, Tl1 and Tl2 with measurement, so the known error doesn't cover it.", "Where the asymmetry is near 1, Vzz's sign and axis say little."]}, "run_times": {"this_property": ["r²SCAN+rVV10 single point with electric field gradients (8 atoms, 128 k-points): 34 s on 4 vCPUs (Intel Xeon).", "r²SCAN+rVV10 single point (8 atoms, 128 k-points): 29 s on 4 vCPUs (Intel Xeon).", "Together these used 4.2 vCPU-minutes."]}}